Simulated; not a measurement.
{"formula": "Y3VPd12", "space_group": "P4/mmm", "property": "magnetic ground state among collinear orders", "method": {"name": "r²SCAN", "program": "dft", "known_error": "On metals of V to Ni other than oxides and halides in our tests, it told rightly whether a magnet has a net moment or is an antiferromagnet in 82 of 96, made strong magnets' net moments 14% too large on average, and gave moments to 13 of 22 that have no magnetic order. Its competing phases and elements may have used any of our builds. Put on one zero, their energies agreed within 0.13 meV per atom in nine of ten, but about one magnetic run in fifty ended in another state."}, "notes": ["The moments are spins alone, and a site's is that within a sphere whose radius is about 0.4 of its atom's shortest bond.", "Plain r²SCAN's moments in the antiferromagnetic metals that we tested were about right where the measured ones are large, but 1 to 2 μB too high where those are about 2 μB or less. Plain r²SCAN also gives moments, small or large, to many metals that have no magnetic order."], "caution": "Some of these results are doubtful; see the notes after them.", "values": {"magnetic_order": "antiferromagnetic", "kind_of_order_is_decided_in_this_method": true, "net_moment_μB_per_formula_unit": 0.0, "site_moments_μB": {"V": [1.72, -1.72]}, "list_of_orders": [{"order": "the ground state's order (spins opposed in all of the V–V pairs at 4.04 Å and none at 16.15 Å)", "energy_meV_per_magnetic_atom": -57}, {"order": "spins opposed in all of the V–V pairs at 4.04 Å and all at 16.15 Å", "energy_meV_per_magnetic_atom": -49}, {"order": "spins opposed in none of the V–V pairs at 4.04 Å and all at 16.15 Å", "energy_meV_per_magnetic_atom": -0.4}, {"order": "spins opposed in half of the V–V pairs at 4.04 Å and none at 16.15 Å", "energy_meV_per_magnetic_atom": -0.3}, {"order": "parallel spins", "energy_meV_per_magnetic_atom": 0}]}, "structure": {"cell": {"a": 4.042, "c": 16.158}, "sites": [["Y", "1a", 0, 0, 0], ["Y", "2g", 0, 0, 0.2554], ["V", "1b", 0, 0, 0.5], ["Pd", "1c", 0.5, 0.5, 0], ["Pd", "1d", 0.5, 0.5, 0.5], ["Pd", "2h", 0.5, 0.5, 0.2583], ["Pd", "4i", 0, 0.5, 0.1288], ["Pd", "4i", 0, 0.5, 0.3878]], "relaxed_in": "r²SCAN", "starting_structure": "a calculated one from the Alexandria database"}, "ground_state": {"method": "r²SCAN", "program": "dft", "energy_above_hull_meV_per_atom": 7}, "notes_on_the_results": {"notes": ["By their coarse meshes of k-points, the list's energies can be several meV off.", "Spins are opposed in all of the V–V pairs at 4.04 Å and in none at 5.72 Å. The spins form alternating (110) layers, 2.9 Å apart.", "This is the lowest state found from seven collinear starts. The list's distances and energies, per V, are from rougher runs with fewer k-points, on the structure relaxed from parallel spins. With the two compared states relaxed and with the full k-points, this state lies 65 meV per V below parallel spins. The list leaves out further states, from +3.5 up."]}}